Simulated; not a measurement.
{"formula": "In2Ge2O7", "space_group": "C2/m", "property": "core-level binding energy in X-ray photoemission", "of": {"line": "In 3d5/2"}, "method": {"name": "HSE06 without the valence electrons' spin–orbit coupling, with a core electron taken out of one atom in a supercell of 55 atoms, and the valence electrons relaxed (ΔSCF)", "program": "dft", "known_error": "In our tests without moments, this calculation in HSE06 put 15 measured lines of elements past Ti too low by 0.4 to 2.8 eV, so only differences between one element's crystals should be set against measurements."}, "notes": ["The hole leaves the supercell charged. The DFT code adds 0.65 eV for its periodic images, with the electrons' permittivity of 3.5 to 3.7 that it gives in r²SCAN.", "Counted from the valence band's top, an energy tells as much of that top as of the atom's charge, and a spectrum that is counted from the Fermi level would lie higher.", "The energies are the calculation's own, with no measured line to set their scale. In the supercell, the DFT code's search for a lower state of the electrons was off. Satellites, vibrations and surfaces are left out.", "The remaining notes are on the crystal's structure and ground state.", "The gap in r²SCAN is typically 20 to 30% too narrow, by our tests."], "values": {"binding_energy_from_the_valence_band_top_eV": 439.26, "counted_from": "the valence band's top"}, "structure": {"cell": {"a": 6.701, "b": 8.823, "c": 4.944, "beta": 102.48}, "sites": [["In", "4g", 0, 0.3072, 0], ["Ge", "4i", 0.2338, 0, 0.407], ["O", "2c", 0, 0, 0.5], ["O", "4i", 0.4087, 0, 0.7269], ["O", "8j", 0.2399, 0.1654, 0.2116]], "relaxed_in": "r²SCAN", "starting_structure": "a measured one from the Crystallography Open Database"}, "ground_state": {"method": "r²SCAN", "program": "dft", "energy_above_hull_meV_per_atom": 0, "magnetic_order": "none"}, "notes_on_the_results": {"notes": ["The same calculation in plain r²SCAN gives 442.37 eV. Part of that difference is the core's own, and alike in all of the element's crystals."]}, "run_times": {"this_property": ["HSE06 single point (11 atoms, 30 k-points): 7 s on 16 vCPUs (AMD EPYC).", "r²SCAN DFPT permittivity and Born charges with their ground state (11 atoms, 144 k-points, 144-point k-mesh for the density and further k-points of its own for the field's response): 23 s on 16 vCPUs (AMD EPYC).", "pydefect, image-charge correction: 2 s on 4 vCPUs (Intel Xeon).", "HSE06 ΔSCF core-level binding energy from a ground state and a spin-polarised core-hole run (55 atoms, 6 k-points): 15 min on 16 vCPUs (AMD EPYC).", "r²SCAN single point (11 atoms, 30 k-points): 5 s on 4 vCPUs (AMD EPYC).", "r²SCAN ΔSCF core-level binding energy from a ground state and a spin-polarised core-hole run (55 atoms, 6 k-points): 46 s on 16 vCPUs (AMD EPYC).", "Together these used 4.3 vCPU-hours."]}}